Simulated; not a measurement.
{"formula": "MgSb2O4", "space_group": "P4_2/mbc", "property": "lattice thermal conductivity", "of": {"temperature_K": 600}, "method": {"name": "the phonons' Boltzmann equation with three-phonon, four-phonon and isotope scattering, and wave-like tunnelling between branches, on forces from r²SCAN", "program": "The DFT code, phono3py 4.13 and FourPhonon 1.3, with our own scripts for the force constants", "known_error": "In our test of r²SCAN near 300 K on 7 crystals with such strongly damped phonons, it was typically a factor of 1.4 from the measured value, and mostly too low."}, "notes": ["The crystal is taken as perfectly ordered, and any mixing of its elements on one kind of site, as in a solid solution, would usually lower the conductivity, and greatly if their masses differ widely.", "The conductivity is a mean over directions, for the perfect lattice as it is at 0 K, whether or not that survives to this temperature.", "The force constants were fitted to the forces in 50 randomly displaced supercells, with Born charges found by perturbation theory with r²SCAN.", "The strongest bonds set the cubic forces' share, which says little of a loosely held atom.", "The carriers' medians are weighted by the heat that each mode carries, and that of the free path needn't be the product of the other two. These medians follow whichever modes still carry the heat, so more scattering can raise them.", "Branches are counted from the lowest at each wavevector.", "The phonons' mesh has 225 wavevectors, and a listed mode's share of the heat is that of all its equivalent wavevectors together. The modes nearest Γ also stand for the longer waves that the mesh misses, so their shares, and those of the lowest frequencies, depend on the mesh. The four-phonon rates are sampled at random, so the lifetime and share of a mode that is scattered mostly that way can be far off.", "Tunnelling between branches is in the conductivity, and is left out of the shares of the heat and of the medians.", "The grains' walls are taken to scatter every phonon. The values by axis within one grain have the bulk crystal's tunnelling.", "An element's sites are numbered in the order in which the structure lists them.", "Wavevectors q are in the reciprocal axes of the conventional cell.", "The values leave out spin–orbit coupling.", "The remaining notes are on the crystal's structure and ground state.", "The gap in r²SCAN is typically 20 to 30% too narrow, by our tests."], "caution": "Some of these results are doubtful; see the notes after them.", "values": {"conductivity_W_per_m_K": 2.2, "conductivity_by_axis_W_per_m_K": {"a": 1.9, "b": 1.9, "c": 2.8}, "isotopically_pure_conductivity_W_per_m_K": 2.2, "conductivity_in_100_nm_grains_W_per_m_K": 1.9, "conductivity_by_axis_within_one_100_nm_grain_W_per_m_K": {"a": 1.6, "b": 1.6, "c": 2.5}, "frequency_below_which_heat_is_carried_in_100_nm_grains_cm-1": {"50%": 61, "90%": 355}, "percent_of_heat_by_the_lowest_three_branches_in_100_nm_grains": 48, "lattice_thermal_diffusivity_mm2_per_s": 0.86, "isochoric_heat_capacity_MJ_per_m3_K": 2.51, "heat_carriers": {"median_free_path_nm": 7.5, "median_speed_km_per_s": 2.2, "median_lifetime_ps": 4.1, "percent_of_heat_capacity_that_carries_half_the_heat": 1.5}, "frequency_below_which_heat_is_carried_cm-1": {"50%": 48, "90%": 341}, "percent_of_heat_by_frequency_cm-1": {"0 to 50": 51, "50 to 100": 15, "100 to 150": 5, "150 to 200": 5, "200 to 250": 8, "250 to 300": 4, "300 to 350": 4, "350 to 400": 3, "400 to 450": 2, "over 450": 4}, "percent_of_heat_by_branch": {"1": 22, "2": 18, "3": 15, "4": 2, "5": 1, "6": 1, "7 to 84": 41}, "modes_that_carry_the_most_heat": [{"branch": 3, "at": "q = (1/5, 0, 0)", "equivalent_wavevectors": 4, "frequency_cm-1": 28, "speed_km_per_s": 3.5, "lifetime_ps": 20, "percent_of_heat": 5.1}, {"branch": 1, "at": "q = (2/5, 1/5, 1/9)", "equivalent_wavevectors": 16, "frequency_cm-1": 33, "speed_km_per_s": 3.0, "lifetime_ps": 8.6, "percent_of_heat": 3.7}, {"branch": 3, "at": "q = (0, 0, 1/9)", "equivalent_wavevectors": 2, "frequency_cm-1": 32, "speed_km_per_s": 4.8, "lifetime_ps": 18, "percent_of_heat": 3.1}, {"branch": 2, "at": "q = (1/5, 0, 0)", "equivalent_wavevectors": 4, "frequency_cm-1": 24, "speed_km_per_s": 2.9, "lifetime_ps": 17, "percent_of_heat": 2.9}, {"branch": 1, "at": "q = (2/5, 1/5, 0)", "equivalent_wavevectors": 8, "frequency_cm-1": 31, "speed_km_per_s": 3.7, "lifetime_ps": 8.9, "percent_of_heat": 2.9}, {"branch": 1, "at": "q = (1/5, 0, 0)", "equivalent_wavevectors": 4, "frequency_cm-1": 19, "speed_km_per_s": 2.3, "lifetime_ps": 25, "percent_of_heat": 2.7}, {"branch": 2, "at": "q = (1/5, 0, 1/9)", "equivalent_wavevectors": 8, "frequency_cm-1": 27, "speed_km_per_s": 2.6, "lifetime_ps": 12, "percent_of_heat": 2.6}, {"branch": 1, "at": "q = (1/5, 0, 1/9)", "equivalent_wavevectors": 8, "frequency_cm-1": 24, "speed_km_per_s": 2.4, "lifetime_ps": 14, "percent_of_heat": 2.6}], "heat_capacity_weighted_anharmonic_linewidth_percent_of_frequency": 4.1, "cubic_forces_at_classical_thermal_displacements_percent_of_harmonic": 23, "four_phonon_percent_of_heat_carrying_phonons_scattering": 27, "tunnelling_percent_of_conductivity": 21}, "structure": {"cell": {"a": 8.506, "c": 5.957}, "sites": [["Mg", "4d", 0, 0.5, 0.25], ["Sb", "8h", 0.1651, 0.1751, 0], ["O", "8g", 0.1773, 0.6773, 0.25], ["O", "8h", 0.1341, 0.4002, 0]], "relaxed_in": "r²SCAN", "starting_structure": "a calculated one from the Materials Project"}, "ground_state": {"method": "r²SCAN", "program": "dft", "energy_above_hull_meV_per_atom": 0, "magnetic_order": "none"}, "notes_on_the_results": {"notes": ["The conductivity would be 38% higher without four-phonon scattering, and unchanged in the relaxation-time approximation.", "Our own correction for the longest sound waves, which phono3py's mesh samples poorly, gives 9% of the conductivity.", "Tunnelling isn't calculated again for the mean values without four-phonon scattering, with one isotope of each element and in grains, but is held at 0.45 W/(m K).", "By the fitted force constants, the lowest optical mode at Γ is 57 cm⁻¹, moving the atoms mostly along c, with 89% of its kinetic energy on Sb and 11% on O (10% on O1); and the lowest mode of the waves that double the cell, at M, is 27 cm⁻¹, moving the atoms mostly perpendicular to c, with 70% of its kinetic energy on Sb, 19% on O (11% on O2) and 11% on Mg. Under 40 cm⁻¹ the fit can be off by tens of cm⁻¹, and can hide a weak instability.", "At 600 K its phonons are strongly damped. Heat then also shifts their frequencies, which is left out, and can change the value by a third or more.", "A separate calculation of its harmonic spectrum, by frozen waves, found no imaginary mode at its own wavevectors."]}, "run_times": {"this_property": ["Drawing of randomly displaced supercells: 3 s on 4 vCPUs (AMD EPYC).", "r²SCAN single point, 50 runs: from 11 s (112 atoms, 2 k-points) to 50 s (140 atoms, 4 k-points) on 16 vCPUs (AMD EPYC), summing to 18 min.", "r²SCAN single point, 4 runs (84 atoms, 2 k-points): 25 to 33 s each on 4 vCPUs (AMD EPYC), summing to 1.9 min.", "r²SCAN DFPT permittivity and Born charges with their ground state (28 atoms, 54 k-points, further k-points of its own for the field's response): 85 s on 4 vCPUs (Intel Xeon 6975P-C).", "phono3py and FourPhonon, phonon Boltzmann transport with three-phonon scattering and randomly sampled four-phonon processes, after a fit of force constants to given forces (28 atoms, 225 three-phonon q-points): 4.2 min on 16 vCPUs (AMD EPYC).", "Together these used 6.1 vCPU-hours."]}}